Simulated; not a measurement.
{"formula": "MnPd2Pt5", "space_group": "I4/mmm", "property": "electric field gradients and quadrupole couplings", "method": {"name": "r²SCAN", "program": "our DFT code", "known_error": "In our tests on 74 crystals, none a known magnet or with a U, 83 quadrupole couplings lay typically 10% from the measured ones, but small ones can be far off, and in four salts with nearly degenerate d orbitals Fe's Mössbauer splittings were mostly 1.6 to 3 times too large."}, "notes": ["The gradients are for atoms at rest. Vzz is the tensor's principal value of largest size. A coupling is the size of eQVzz/h, for the isotope's tabulated quadrupole moment Q (Stone, IAEA, INDC(NDS)-0833, 2021). A site's number counts its element's sites in the structure's order. The gradients are calculated with harder PAW data than usual, which can change the gradients at elements other than Pt by about a tenth.", "Spin–orbit coupling is left out, which can move the gradients at and beside Pt. In our tests it moved some heavy elements' by next to nothing, and Bi's in Bi₂Se₃ by over half.", "The gradients are those of the magnetic state, whose order, uneven filling of the orbitals or slight distortion can give a site a gradient or an asymmetry that the structure's symmetry forbids. Where it makes a site's atoms differ, the largest is given. An NQR line leaves out the hyperfine field of that order, which would split it.", "The remaining notes are on the crystal's structure and ground state.", "r²SCAN can give a metal moments that are too large, or that the real one lacks, and can choose the wrong order."], "caution": "Some of these results are doubtful; see the notes after them.", "values": {"sites": {"Mn": {"Vzz_1e21_V_per_m2": -0.52, "asymmetry": 0.0, "isotope": "55Mn", "quadrupole_coupling_size_MHz": 4.16, "highest_NQR_line_MHz": 1.25}, "Pd": {"Vzz_1e21_V_per_m2": 0.13, "asymmetry": 0.0, "isotope": "105Pd", "quadrupole_coupling_size_MHz": 2.14, "highest_NQR_line_MHz": 0.641}}}, "structure": {"cell": {"a": 3.904, "c": 15.776}, "sites": [["Mn", "2a", 0, 0, 0], ["Pd", "4e", 0, 0, 0.2533], ["Pt", "2b", 0, 0, 0.5], ["Pt", "8g", 0, 0.5, 0.1224]], "relaxed_in": "r²SCAN", "starting_structure": "a guess, made by putting other elements into another crystal's structure, and relaxing or resizing it with learned potentials"}, "ground_state": {"method": "r²SCAN", "program": "our DFT code", "energy_above_hull_meV_per_atom": 0, "magnetic_order": "ferromagnetic"}, "notes_on_the_results": {"notes": ["By Löwdin's projections, Pt1's d orbitals hold 8.96 electrons, and dxy + dx²−y² − (dxz + dyz)/2 − dz² is +0.14, with z along the axis of Vzz; Pt2's d orbitals hold 9.00 electrons, and dxy + dx²−y² − (dxz + dyz)/2 − dz² is −0.05, with z along the axis of Vzz. These counts move charge from anions to cations, so they compare only between sites with like neighbours, and to about 0.03 electron. A positive imbalance makes Vzz more positive, but uneven p orbitals, which aren't counted, often outweigh it.", "The gradient at Pd, Pt1 and Pt2 is what is left of large parts that cancel. In our repeats of gradients over 0.3 × 10²¹ V/m² that passed our other checks, our DFT code's and VASP's sizes differed by over a quarter at 3 of 36 sites of Pd and 12 of 55 of Pt.", "At Mn and Pd, a coarser mesh of k-points may change the gradient by up to a quarter, or by 0.04 × 10²¹ V/m² where it is small."]}, "run_times": {"this_property": ["Our DFT code, r²SCAN single point with electric field gradients, 2 runs (8 atoms, spin-polarised, 800 eV cutoff): 66 s (1,600 k-points) and 1.8 min (3,087 k-points) on 16 vCPUs (AMD EPYC).", "Our DFT code, r²SCAN single point (8 atoms, 800 k-points, spin-polarised): 86 s on 4 vCPUs (AMD EPYC).", "Together these used 52 vCPU-minutes."]}}